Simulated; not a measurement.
{"material": "PbHf₀.₇₅Ti₀.₂₅O₃/PbZr₀.₅Sn₀.₅O₃ on PbZr₀.₅Sn₀.₅O₃(001)", "family": "junctions of perovskite oxides", "design": {"substrate": "PbZr0.5Sn0.5O3", "face": "001", "first": "PbHf0.75Ti0.25O3", "second": "PbZr0.5Sn0.5O3"}, "junction": "PbHf₀.₇₅Ti₀.₂₅O₃/PbZr₀.₅Sn₀.₅O₃ on PbZr₀.₅Sn₀.₅O₃(001)", "structure": "perovskite", "substrate": "PbZr₀.₅Sn₀.₅O₃", "face": "(001)", "method": {"program": "dft", "version": "0.2.0 for most permittivities and relaxations of superlattices", "settings": "PAW at 520 eV. Each layer is relaxed in r²SCAN as a strained bulk crystal. Its band edges are those of a dielectric-dependent hybrid, which is PBE0 with its share of exact exchange set once to the inverse of the layer's electronic permittivity in r²SCAN. r²SCAN adds the shifts from a finer k-mesh and from spin–orbit coupling. The potentials at the atoms of an r²SCAN superlattice line up the two layers, whose middles are held while the interfaces relax, and the barriers are the mean of its two interfaces'."}, "check_against_measurements": {"summary": "The barrier for holes was compared with five measured junctions (Schafranek et al., 2011; Treske et al., 2015; Baniecki et al., 2017; Kim et al., 2019; Hoffmann et al., 2026), which are too few for a verdict. Two of the five are photoemission values that their authors think 0.3 and 0.4 eV too small, and two more junctions were left out since laboratories disagree. Its mean error was 0.58 eV in a value, more than the measured values' mean size of 0.34 eV, and 0.43 eV in a change between two junctions, which beats predicting no change (0.73 eV) only through one of the five. Two barriers calculated as 1.1 eV were measured as 0.16 and 0.30 eV, and one calculated as −0.54 eV as 0.15 eV. HSE06, which hadn't been chosen beforehand, did better on the same five, with 0.37 eV in a value and 0.16 eV in a change. The barrier for electrons did worse than predicting no change, with a mean error of 1.2 eV on six junctions, whose values were derived from valence offsets and gaps, or from tunnelling fits that their authors call underestimates (Kim et al., 2017 and 2019; Cho et al., 2021). Alloys and the gaps are unchecked.", "properties": {"barrier for holes": {"bar": "missed, with too few cases, an error in a change of 0.43 eV, against a bar of 0.35 and 0.73 for predicting no change, and an error in a value of 0.58 eV, against a bar of 0.17", "least_change_taken_as_resolved": "0.75 eV"}}, "failed": {"barrier for electrons": "an error in a change of 0.83 eV, against a bar of 0.13 and 0.27 for predicting no change"}}, "warnings": "An alloy is one small ordered cell, the interfaces are undoped, and the atoms don't vibrate. Whether a layer could be grown, or would relax its strain, separate or take another structure, is untested. Each bulk layer keeps a centre of inversion, so a ferroelectric is calculated unpolarised. The superlattice's free planes can polarise. In five junctions with a titanate, barring their moves in the plane changed the r²SCAN line-up by up to 0.05 eV. Relaxed in the DFT code's r²SCAN, eleven alloys' lattice constants lay from 0.1% below to 0.8% above the interpolated ones, so an alloy's strains can be out by that much. Two B cations in equal amounts are in rock-salt order, whose gap may be far from a random alloy's. The layers share an AO plane at one interface and a BO₂ plane at the other, and the barriers are the mean of the two. Those planes leave no charge even where the cations' valences differ, so any electron gas is left out.", "definitions": "The barrier for electrons is the second layer's conduction edge less the first's, and that for holes is the first's valence edge less the second's. Of the four methods, the last is the result, and the only one that the check against measurements speaks of. The substrate only sets the lattice in the plane. Strain is positive under tension, against a lattice that in an alloy is interpolated linearly between calculated ones.", "barriers_from_the_first_layer_into_the_second_eV": {"r²SCAN": {"electrons": 0.647, "holes": -0.007}, "HSE06": {"electrons": 0.326, "holes": 0.052}, "dielectric-dependent hybrid": {"electrons": 0.41, "holes": 0.096}, "that hybrid with spin–orbit coupling": {"electrons": 0.137, "holes": 0.098}}, "calculated_alignment": "between straddling and staggered, as one barrier is under 0.1 eV", "layers": [{"material": "PbHf₀.₇₅Ti₀.₂₅O₃", "is_an_ordered_model_of_an_alloy": true, "strains_along_the_cell_vectors_in_the_plane_percent": [0.89, 0.89], "principal_strains_in_the_plane_percent": [0.89, 0.89], "strain_along_the_growth_percent": -0.65, "mean_bonds_A": {"Hf–O": 2.088, "Ti–O": 2.0}, "mean_B_O_B_angles_degrees": {"in the plane": 162.8, "across the plane": 161.3}, "electronic_permittivity_r2scan": 6.16, "share_of_exact_exchange": 0.162, "orbitals_of_the_edges_r2scan": {"valence": {"O 2p": 0.767, "Pb 6s": 0.227}, "conduction": {"O 2p": 0.018, "Hf 5d": 0.166, "Ti 3d": 0.787, "Pb 6p": 0.026}}, "gap_eV": {"r²SCAN": 2.474, "HSE06": 3.363, "dielectric-dependent hybrid": 3.379, "that hybrid with spin–orbit coupling": 3.342}, "structure_before_relaxing_A": {"symbols": ["O", "O", "O", "O", "O", "O", "O", "O", "O", "O", "O", "O", "Hf", "Hf", "Hf", "Ti", "Pb", "Pb", "Pb", "Pb"], "cell": [[5.802, 0.0, 0.0], [0.0, 5.802, 0.0], [0.0, 0.0, 8.091025]], "positions": [[1.30545, 1.59555, -0.202254], [4.20645, 1.30545, 0.202254], [1.59555, 4.49655, -0.202254], [4.49655, 4.20645, 0.202254], [0.290131, 0.0, 2.022756], [2.610869, 2.901, 2.022756], [1.30545, 1.59555, 4.247767], [4.20645, 1.30545, 3.843258], [1.59555, 4.49655, 4.247767], [4.49655, 4.20645, 3.843258], [-0.290131, 0.0, 6.068269], [3.191131, 2.901, 6.068269], [0.0, 0.0, 0.0], [2.901, 2.901, 0.0], [0.0, 0.0, 4.045513], [2.901, 2.901, 4.045513], [2.901, 0.0, 2.022756], [0.0, 2.901, 2.022756], [2.901, 0.0, 6.068269], [0.0, 2.901, 6.068269]]}, "structure_after_relaxing_A": {"symbols": ["O", "O", "O", "O", "O", "O", "O", "O", "O", "O", "O", "O", "Hf", "Hf", "Hf", "Ti", "Pb", "Pb", "Pb", "Pb"], "cell": [[5.802, 0.0, 0.0], [0.0, 5.802, 0.0], [0.020529, -0.021959, 8.080853]], "positions": [[1.298696, 1.604599, 7.806383], [4.178835, 1.281762, 0.270237], [1.643694, 4.498279, 7.810617], [4.523833, 4.175441, 0.274471], [0.362608, 0.004286, 2.0274], [2.598363, 2.888354, 2.094605], [1.459007, 1.512272, 4.293293], [4.284641, 1.438904, 3.795987], [1.537888, 4.341137, 4.284867], [4.363522, 4.267769, 3.787561], [5.459921, -0.026246, 6.053453], [3.224166, 2.891687, 5.986248], [-0.0, -0.0, -0.0], [2.901, 2.901, -0.0], [0.010264, -0.01098, 4.040427], [2.911264, 2.89002, 4.040427], [2.937887, 0.005047, 2.078644], [-0.077698, 2.895851, 2.077579], [2.884642, -0.027006, 6.002209], [0.098227, 2.884189, 6.003275]]}}, {"material": "PbZr₀.₅Sn₀.₅O₃", "is_an_ordered_model_of_an_alloy": true, "strains_along_the_cell_vectors_in_the_plane_percent": [0.0, 0.0], "principal_strains_in_the_plane_percent": [-0.0, -0.0], "strain_along_the_growth_percent": -0.17, "mean_bonds_A": {"Zr–O": 2.097, "Sn–O": 2.067}, "mean_B_O_B_angles_degrees": {"in the plane": 160.1, "across the plane": 159.6}, "electronic_permittivity_r2scan": 5.7, "share_of_exact_exchange": 0.175, "orbitals_of_the_edges_r2scan": {"valence": {"O 2p": 0.75, "Pb 6s": 0.238}, "conduction": {"O 2s": 0.194, "O 2p": 0.074, "Zr 5s": 0.01, "Zr 4d": 0.087, "Sn 5s": 0.035, "Pb 6p": 0.594}}, "gap_eV": {"r²SCAN": 3.114, "HSE06": 3.741, "dielectric-dependent hybrid": 3.885, "that hybrid with spin–orbit coupling": 3.577}, "structure_before_relaxing_A": {"symbols": ["O", "O", "O", "O", "O", "O", "O", "O", "O", "O", "O", "O", "Zr", "Sn", "Sn", "Zr", "Pb", "Pb", "Pb", "Pb"], "cell": [[5.802, 0.0, 0.0], [0.0, 5.802, 0.0], [0.0, 0.0, 8.206]], "positions": [[1.30545, 1.59555, -0.205132], [4.20645, 1.30545, 0.205132], [1.59555, 4.49655, -0.205132], [4.49655, 4.20645, 0.205132], [0.290126, 0.0, 2.0515], [2.610874, 2.901, 2.0515], [1.30545, 1.59555, 4.308132], [4.20645, 1.30545, 3.897868], [1.59555, 4.49655, 4.308132], [4.49655, 4.20645, 3.897868], [-0.290126, 0.0, 6.1545], [3.191126, 2.901, 6.1545], [0.0, 0.0, 0.0], [2.901, 2.901, 0.0], [0.0, 0.0, 4.103], [2.901, 2.901, 4.103], [2.901, 0.0, 2.0515], [0.0, 2.901, 2.0515], [2.901, 0.0, 6.1545], [0.0, 2.901, 6.1545]]}, "structure_after_relaxing_A": {"symbols": ["O", "O", "O", "O", "O", "O", "O", "O", "O", "O", "O", "O", "Zr", "Sn", "Sn", "Zr", "Pb", "Pb", "Pb", "Pb"], "cell": [[5.802, 0.0, 0.0], [0.0, 5.802, 0.0], [-0.004468, 0.0, 8.191875]], "positions": [[1.302082, 1.615004, 7.903666], [4.178303, 1.301706, 0.278101], [1.61923, 4.500294, 7.913774], [4.49545, 4.186996, 0.288209], [0.366631, 0.032948, 2.062753], [2.532135, 2.933948, 2.033185], [1.275069, 1.599294, 4.374038], [4.205316, 1.285996, 3.807728], [1.592216, 4.516004, 4.384146], [4.522463, 4.202706, 3.817837], [5.430901, -0.032948, 6.129122], [3.265397, 2.868052, 6.15869], [-0.0, -0.0, -0.0], [2.901, 2.901, 0.0], [-0.002234, -0.0, 4.095937], [2.898766, 2.901, 4.095937], [2.942516, -0.064758, 2.041636], [-0.04375, 2.836242, 2.054301], [2.855016, 0.064758, 6.150238], [0.039283, 2.965758, 6.137574]]}}], "superlattice": {"thicknesses_A": {"PbHf₀.₇₅Ti₀.₂₅O₃": 22.2, "PbZr₀.₅Sn₀.₅O₃": 26.6}, "atoms_held": [1, 3, 6, 8, 11, 14, 17, 20, 23, 26, 29, 31, 34, 36, 39, 42, 45, 48, 51, 53, 56, 59, 63, 66, 70, 73, 76, 79, 82, 85, 89, 92, 95, 98, 102, 105, 108, 111, 115, 118], "structure_before_relaxing_A": {"symbols": ["O", "O", "O", "O", "O", "O", "O", "O", "O", "O", "O", "O", "O", "O", "O", "O", "O", "O", "O", "O", "O", "O", "O", "O", "O", "O", "O", "O", "O", "O", "O", "O", "O", "Hf", "Hf", "Hf", "Hf", "Hf", "Hf", "Hf", "Hf", "Ti", "Ti", "Ti", "Pb", "Pb", "Pb", "Pb", "Pb", "Pb", "Pb", "Pb", "Pb", "Pb", "Pb", "O", "O", "O", "O", "O", "O", "O", "O", "O", "O", "O", "O", "O", "O", "O", "O", "O", "O", "O", "O", "O", "O", "O", "O", "O", "O", "O", "O", "O", "O", "O", "O", "O", "O", "O", "O", "O", "O", "O", "Zr", "Zr", "Zr", "Sn", "Sn", "Sn", "Sn", "Sn", "Sn", "Sn", "Zr", "Zr", "Zr", "Pb", "Pb", "Pb", "Pb", "Pb", "Pb", "Pb", "Pb", "Pb", "Pb", "Pb", "Pb", "Pb"], "cell": [[5.802, 0.0, 0.0], [0.0, 5.802, 0.0], [0.041934, -0.060387, 48.84594]], "positions": [[1.320101, 1.566171, 48.571469], [1.298696, 1.604599, 7.806383], [1.319225, 1.58264, 15.887236], [4.199364, 1.259803, 8.35109], [4.219893, 1.237844, 16.431943], [1.665099, 4.459851, 48.575703], [1.643694, 4.498279, 7.810617], [1.664223, 4.47632, 15.89147], [4.544362, 4.153482, 8.355324], [4.564891, 4.131523, 16.436177], [0.362608, 0.004286, 2.0274], [0.383137, 5.784327, 10.108253], [0.403666, 5.762368, 18.189106], [2.598363, 2.888354, 2.094605], [2.618892, 2.866395, 10.175458], [2.639421, 2.844436, 18.256311], [1.459007, 1.512272, 4.293293], [1.479536, 1.490313, 12.374146], [1.500065, 1.468354, 20.454999], [4.284641, 1.438904, 3.795987], [4.30517, 1.416945, 11.87684], [4.325699, 1.394986, 19.957693], [1.537888, 4.341137, 4.284867], [1.558417, 4.319178, 12.36572], [1.578946, 4.297219, 20.446573], [4.363522, 4.267769, 3.787561], [4.384051, 4.24581, 11.868414], [4.40458, 4.223851, 19.949267], [5.459921, 5.775754, 6.053453], [5.48045, 5.753795, 14.134306], [3.224166, 2.891687, 5.986248], [3.244695, 2.869728, 14.067101], [3.265224, 2.847769, 22.147954], [0.0, 0.0, -0.0], [0.020529, 5.780041, 8.080853], [0.041058, 5.758082, 16.161706], [2.921529, 2.879041, 8.080853], [2.942058, 2.857082, 16.161706], [0.010264, 5.79102, 4.040427], [0.030793, 5.769061, 12.12128], [0.051322, 5.747102, 20.202133], [2.911264, 2.89002, 4.040427], [2.931793, 2.868061, 12.12128], [2.952322, 2.846102, 20.202133], [2.937887, 0.005047, 2.078644], [2.958416, 5.785088, 10.159497], [2.978945, 5.763129, 18.24035], [5.724302, 2.895851, 2.077579], [5.744831, 2.873892, 10.158432], [5.76536, 2.851933, 18.239285], [2.884642, 5.774994, 6.002209], [2.905171, 5.753035, 14.083062], [0.098227, 2.884189, 6.003275], [0.118756, 2.86223, 14.084128], [0.139285, 2.840271, 22.164981], [1.361888, 1.554617, 23.982106], [1.35742, 1.554617, 32.173981], [1.352952, 1.554617, 40.365856], [4.233641, 1.241319, 24.548416], [4.229173, 1.241319, 32.740291], [4.224705, 1.241319, 40.932166], [4.178303, 1.301706, 0.278101], [1.679036, 4.439907, 23.992214], [1.674568, 4.439907, 32.184089], [1.6701, 4.439907, 40.375964], [4.550788, 4.126609, 24.558524], [4.54632, 4.126609, 32.750399], [4.541852, 4.126609, 40.942274], [4.49545, 4.186996, 0.288209], [0.421969, -0.027439, 26.333068], [0.417501, -0.027439, 34.524943], [0.413033, -0.027439, 42.716818], [2.587473, 2.873561, 26.3035], [2.583005, 2.873561, 34.495375], [2.578537, 2.873561, 42.68725], [1.330407, 1.538907, 28.644353], [1.325939, 1.538907, 36.836228], [1.321471, 1.538907, 45.028103], [4.260654, 1.225609, 28.078043], [4.256186, 1.225609, 36.269918], [4.251718, 1.225609, 44.461793], [1.647554, 4.455617, 28.654461], [1.643086, 4.455617, 36.846336], [1.638618, 4.455617, 45.038211], [4.577801, 4.142319, 28.088152], [4.573333, 4.142319, 36.280027], [4.568865, 4.142319, 44.471902], [5.490707, 5.708665, 22.207562], [5.486239, 5.708665, 30.399437], [5.481771, 5.708665, 38.591312], [5.477303, 5.708665, 46.783187], [3.320735, 2.807665, 30.429005], [3.316267, 2.807665, 38.62088], [3.311799, 2.807665, 46.812755], [0.055338, 5.741613, 24.270315], [0.05087, 5.741613, 32.46219], [0.046402, 5.741613, 40.654065], [2.956338, 2.840613, 24.270315], [2.95187, 2.840613, 32.46219], [2.947402, 2.840613, 40.654065], [2.901, 2.901, 0.0], [0.053104, 5.741613, 28.366252], [0.048636, 5.741613, 36.558127], [0.044168, 5.741613, 44.750002], [2.954104, 2.840613, 28.366252], [2.949636, 2.840613, 36.558127], [2.945168, 2.840613, 44.750002], [2.997854, 5.676855, 26.311951], [2.993386, 5.676855, 34.503826], [2.988918, 5.676855, 42.695701], [5.813588, 2.775855, 26.324616], [5.80912, 2.775855, 34.516491], [5.804652, 2.775855, 42.708366], [2.914822, 0.004371, 22.228678], [2.910354, 0.004371, 30.420553], [2.905886, 0.004371, 38.612428], [2.901418, 0.004371, 46.804303], [0.094621, 2.905371, 30.407889], [0.090153, 2.905371, 38.599764], [0.085685, 2.905371, 46.791639]]}, "structure_after_relaxing_A": {"symbols": ["O", "O", "O", "O", "O", "O", "O", "O", "O", "O", "O", "O", "O", "O", "O", "O", "O", "O", "O", "O", "O", "O", "O", "O", "O", "O", "O", "O", "O", "O", "O", "O", "O", "Hf", "Hf", "Hf", "Hf", "Hf", "Hf", "Hf", "Hf", "Ti", "Ti", "Ti", "Pb", "Pb", "Pb", "Pb", "Pb", "Pb", "Pb", "Pb", "Pb", "Pb", "Pb", "O", "O", "O", "O", "O", "O", "O", "O", "O", "O", "O", "O", "O", "O", "O", "O", "O", "O", "O", "O", "O", "O", "O", "O", "O", "O", "O", "O", "O", "O", "O", "O", "O", "O", "O", "O", "O", "O", "O", "Zr", "Zr", "Zr", "Sn", "Sn", "Sn", "Sn", "Sn", "Sn", "Sn", "Zr", "Zr", "Zr", "Pb", "Pb", "Pb", "Pb", "Pb", "Pb", "Pb", "Pb", "Pb", "Pb", "Pb", "Pb", "Pb"], "cell": [[5.802, 0.0, 0.0], [0.0, 5.802, 0.0], [0.041934, -0.060387, 48.84594]], "positions": [[1.436512, 1.481501, 48.591139], [1.298696, 1.604599, 7.806383], [1.34992, 1.540673, 15.921966], [4.199364, 1.259803, 8.35109], [4.203855, 1.211328, 16.384301], [1.562173, 4.353498, 48.645032], [1.643694, 4.498279, 7.810617], [1.631624, 4.432758, 15.867422], [4.544362, 4.153482, 8.355324], [4.597295, 4.085853, 16.363816], [0.270707, 0.183313, 2.008578], [0.383137, 5.784327, 10.108253], [0.296972, 5.558386, 18.201618], [2.629034, 3.031823, 2.074446], [2.618892, 2.866395, 10.175458], [2.712493, 2.73446, 18.259411], [1.474638, 1.570929, 4.229257], [1.479536, 1.490313, 12.374146], [1.573653, 1.340779, 20.391704], [4.3487, 1.571838, 3.834113], [4.30517, 1.416945, 11.87684], [4.324767, 1.32811, 20.035057], [1.526037, 4.404473, 4.212864], [1.558417, 4.319178, 12.36572], [1.512891, 4.169711, 20.40356], [4.281245, 4.399929, 3.834009], [4.384051, 4.24581, 11.868414], [4.39291, 4.162325, 20.024708], [5.529063, 5.947672, 6.034712], [5.48045, 5.753795, 14.134306], [3.173126, 3.006655, 5.974358], [3.244695, 2.869728, 14.067101], [3.226257, 2.709231, 22.167469], [-0.011802, -0.046787, -0.032839], [0.020529, 5.780041, 8.080853], [0.034993, 5.776897, 16.152553], [2.921529, 2.879041, 8.080853], [2.953899, 2.886016, 16.133906], [0.000764, 5.709951, 4.023601], [0.030793, 5.769061, 12.12128], [0.055141, 5.833999, 20.215612], [2.934661, 2.772227, 4.039299], [2.931793, 2.868061, 12.12128], [2.941079, 2.979697, 20.205741], [2.912382, -0.342106, 2.072654], [2.958416, 5.785088, 10.159497], [2.968699, 6.074298, 18.281249], [5.791049, 2.635113, 2.007097], [5.744831, 2.873892, 10.158432], [5.785129, 3.08257, 18.235179], [2.883026, 5.524236, 5.949573], [2.905171, 5.753035, 14.083062], [0.103238, 2.684011, 5.98939], [0.118756, 2.86223, 14.084128], [0.083839, 3.109889, 22.226021], [1.556949, 1.352498, 24.005553], [1.35742, 1.554617, 32.173981], [1.350843, 1.56718, 40.369744], [4.336427, 1.339973, 24.459163], [4.229173, 1.241319, 32.740291], [4.251369, 1.265604, 40.925612], [4.41203, 1.52639, 0.204458], [1.44484, 4.204218, 24.03641], [1.674568, 4.439907, 32.184089], [1.68448, 4.454058, 40.382208], [4.449867, 4.204795, 24.522228], [4.54632, 4.126609, 32.750399], [4.537089, 4.137647, 40.933549], [4.313763, 4.391102, 0.241248], [0.347512, -0.185216, 26.347195], [0.417501, -0.027439, 34.524943], [0.419764, 0.012186, 42.703274], [2.667225, 2.688674, 26.297139], [2.583005, 2.873561, 34.495375], [2.583217, 2.949213, 42.678554], [1.369007, 1.496646, 28.652977], [1.325939, 1.538907, 36.836228], [1.315294, 1.556433, 44.972749], [4.238626, 1.201489, 28.121154], [4.256186, 1.225609, 36.269918], [4.301408, 1.271616, 44.484065], [1.604898, 4.415259, 28.638293], [1.643086, 4.455617, 36.846336], [1.66871, 4.487747, 44.974109], [4.583485, 4.128585, 28.132072], [4.573333, 4.142319, 36.280027], [4.525432, 4.190334, 44.466169], [5.582886, 5.552571, 22.226802], [5.480184, 5.689201, 30.408822], [5.481771, 5.708665, 38.591312], [5.565316, 5.864703, 46.767095], [3.32093, 2.745263, 30.430449], [3.316267, 2.807665, 38.62088], [3.221441, 2.995731, 46.810486], [0.07106, 5.792582, 24.286129], [0.05087, 5.741613, 32.46219], [0.036556, 5.739037, 40.646394], [2.947466, 2.878967, 24.24474], [2.95187, 2.840613, 32.46219], [2.95264, 2.833308, 40.646192], [2.912028, 2.863496, 0.009211], [0.045544, 5.765718, 28.386532], [0.048636, 5.741613, 36.558127], [0.051368, 5.715545, 44.725502], [2.945791, 2.887414, 28.37394], [2.949636, 2.840613, 36.558127], [2.957202, 2.789128, 44.734645], [3.008949, 5.994082, 26.296355], [2.993386, 5.676855, 34.503826], [2.959377, 5.540448, 42.702577], [5.799377, 3.085313, 26.28239], [5.80912, 2.775855, 34.516491], [5.811696, 2.699288, 42.697527], [2.951528, 0.287545, 22.15836], [2.921557, 0.108762, 30.412992], [2.905886, 0.004371, 38.612428], [2.894619, -0.314157, 46.806218], [0.095643, 2.951315, 30.407581], [0.090153, 2.905371, 38.599764], [0.096676, 2.596197, 46.824112]]}}, "run_times": ["r²SCAN relaxation of a strained layer in the DFT code, 4 runs (20 atoms): 53 to 105 s each on 16 vCPUs (AMD EPYC, Intel Xeon).", "r²SCAN bands and permittivity of a strained layer in the DFT code, 2 runs (20 atoms): 89 to 213 s each on 16 vCPUs (AMD EPYC, Intel Xeon).", "r²SCAN, HSE06, dielectric-dependent hybrid and spin–orbit levels of a strained layer in the DFT code, 2 runs (20 atoms): 155 to 582 s each on 16 vCPUs (AMD EPYC, Intel Xeon).", "r²SCAN relaxation of the superlattice (120 atoms): 1,164 s on 16 vCPUs (Intel Xeon)."]}